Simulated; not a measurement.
{"formula": "BiSb11", "space_group": "Cm", "property": "band gap", "method": {"name": "HSE06, without phonons or spin–orbit coupling, but for the values that name the coupling", "program": "dft", "known_error": "In our tests HSE06 closed several narrow gaps, of up to 0.3 eV, and an optical one of 0.75 eV. A zero can also be false where the real crystal has a lower symmetry."}, "structure": {"cell": {"a": 7.526, "b": 13.021, "c": 8.026, "beta": 108.23}, "sites": [["Bi", "2a", 0, 0, 0], ["Sb", "2a", 0.2347, 0, 0.6994], ["Sb", "2a", 0.5009, 0, 0.5009], ["Sb", "2a", 0.7282, 0, 0.2048], ["Sb", "4b", 0.0011, 0.3333, 0.0056], ["Sb", "4b", 0.2316, 0.3326, 0.6983], ["Sb", "4b", 0.238, 0.1699, 0.2054], ["Sb", "4b", 0.4994, 0.3343, 0.5012]], "relaxed_in": "r²SCAN+rVV10", "starting_structure": "a guess, made by putting other elements into another crystal's structure, and relaxing or resizing it with learned potentials"}, "values": {"band_gap_eV": 0.0, "band_gap_with_spin_orbit_eV": 0.0}, "ground_state": {"method": "r²SCAN+rVV10", "program": "dft", "energy_above_hull_meV_per_atom": 5, "band_gap_eV": 0.0, "band_gap_with_spin_orbit_eV": 0.0, "magnetic_order": "none"}, "notes_on_the_results": {"notes": ["The valence and conduction bands overlap, by at least 0.31 eV.", "When HSE06 is made self-consistent with spin–orbit coupling, any gap is still under 0.05 eV."]}, "run_times": {"this_property": ["HSE06 single point with band energies (12 atoms, 36 k-points, bands at 10 k-points): 53 s on 16 vCPUs (AMD EPYC).", "HSE06+SOC single point with band energies (12 atoms, 36 k-points, bands at 1 k-point): 4.0 min on 32 vCPUs (AMD EPYC).", "Together these used 2.3 vCPU-hours."]}}